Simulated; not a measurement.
{"formula": "PtPb", "space_group": "P6_3/mmc", "property": "the formation energy and the cohesive energy", "method": {"name": "the RPA on formation and cohesion, starting from the crystal as relaxed in r²SCAN", "program": "VASP 6.6.1", "as_run": ["VASP calculated the energy by the RPA, with exact exchange, on r²SCAN's orbitals, for the structure that r²SCAN relaxed, and moved no atom."], "by_quantity": ["formation energy, cohesive energy: RPA"], "in_general": "Exact exchange plus correlation in the random-phase approximation (RPA), on r²SCAN's orbitals, for the relaxed crystal, its elements and most free atoms, without vibrations. It takes metals and magnets. In our tests it missed 41 measured formation enthalpies by 0.05 eV per atom on average, and r²SCAN by 0.07. Twelve light insulators' cohesive energies were 0.1 to 0.4 eV per atom below the measurements in Goldzak et al. (2022). VASP gives the exchange and correlation energies. In a second check, our DFT code repeats them for the crystal and most elements, but no free atom. Our own scripts combine and extrapolate runs with several cutoffs, k-meshes, boxes and frozen cores.", "caveats": ["The error is judged from the changes with the k-mesh and from tests against a second program. The cohesive energy's error also has an allowance for the free atoms, which is largest, and partly a guess, for an open d shell. Both errors leave out the RPA's own error.", "The RPA's orbitals, r²SCAN's and not PBEsol's, were chosen here partly because they matched measured energies and volumes slightly better, in tests that may have included this crystal."]}, "notes": ["VASP calculated the energy by the RPA, with exact exchange, on r²SCAN's orbitals, for the structure that r²SCAN relaxed, and moved no atom.", "The exact exchange has a correction for the frozen outer core of Pb, from separate runs with and without those shells in the valence.", "The error is judged from the changes with the k-mesh and from tests against a second program. The cohesive energy's error also has an allowance for the free atoms, which is largest, and partly a guess, for an open d shell. Both errors leave out the RPA's own error. Between two forms of one formula the elements cancel, which usually leaves an error of 0.01 to 0.025 eV per atom. The calculations went as far as 96 k-points for PtPb, with reduced cutoffs on the finest mesh."], "structure": {"cell": {"a": 4.32, "c": 5.522}, "sites": [["Pt", "2a", 0, 0, 0], ["Pb", "2c", "1/3", "2/3", 0.25]], "relaxed_in": "r²SCAN", "starting_structure": "a calculated one from the Materials Project"}, "values": {"formation_energy_by_the_RPA_in_eV_per_atom": -0.27, "cohesive_energy_by_the_RPA_in_eV_per_atom": 4.56}, "notes_on_the_results": {"notes": ["Formation energy by the RPA: −0.27 ± 0.03 eV per atom, from fcc Pt (space group Fm-3m) and fcc Pb (space group Fm-3m), whose energies were found beforehand. Solid Pt and Pb are as r²SCAN+rVV10 relaxed them.", "r²SCAN itself gives a formation energy of −0.307 eV per atom.", "Cohesive energy by the RPA: 4.56 ± 0.14 eV per atom, from free atoms, without zero-point motion. For comparison, it gives 5.6 ± 0.3 for fcc Pt and 3.00 for fcc Pb, in eV per atom.", "r²SCAN itself gives a cohesive energy of 4.56 eV per atom. All of these leave out spin–orbit coupling, which lowers a free atom of Pt or Pb, whose shell is open. That alone would make a measured cohesive energy lower, by up to about 0.99 eV per atom."], "on_the_method": {"uncertainty_of_the_calculation": {"formation energy": "0.03 eV per atom", "cohesive energy": "0.14 eV per atom"}}}, "run_times": {"this_calculation": ["Choice of k-meshes: 1 s on 4 vCPUs (AMD EPYC).", "VASP, r²SCAN ground state (4 atoms, 3,888 k-points): 3.7 min on 16 vCPUs (AMD EPYC).", "VASP, RPA@r²SCAN total energy with its ground state (4 atoms, 18 k-points, 400 eV cutoff, all bands, 267 eV response cutoff): 11 min on 32 vCPUs (Intel Xeon).", "VASP, EXX@r²SCAN energy with its ground state, 2 runs (4 atoms, 18 k-points): 31 to 35 s each on 16 vCPUs.", "VASP, RPA@r²SCAN total energy at reduced cutoffs with its ground state, 2 runs (4 atoms, 320 eV cutoff, bands to 176 eV, 120 eV response cutoff): 96 s (18 k-points) and 5.0 min (45 k-points) on 16 vCPUs (AMD EPYC).", "VASP, RPA@r²SCAN total energy at reduced cutoffs with its ground state (4 atoms, 96 k-points, 320 eV cutoff, bands to 176 eV, 120 eV response cutoff): 6.1 min on 32 vCPUs (Intel Xeon).", "Together these used 12 vCPU-hours."]}}